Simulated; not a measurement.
{"formula": "Sc3Ir4Si4", "space_group": "Immm", "property": "orbital make-up of the electronic states", "method": {"name": "r²SCAN, with Löwdin's projections of the states", "program": "our DFT code", "known_error": "In our tests on 61 crystals, our DFT code and VASP agreed within 0.05 eV on a centre and 1 point on a share nine times in ten, but another choice of orbitals often changes a share by 10 to 60% of itself, and typically moves a centre by 0.1 eV, or by 0.3 for an early metal's d and 0.7 for a metal's p."}, "notes": ["Our DFT code projects the states on free atoms' orbitals, made orthogonal by Löwdin's method, and our own script averages over energy, so counts and shares are approximate.", "A shell's centre is the mean energy of the middle 80% of its filled states, over all its element's atoms, and its marks are the means around their 10% and 90% points. Its count includes its share of the bonds, so a formally empty shell has one too.", "Energies are from the Fermi level, and states are counted down to −12 eV, or −17 for Sc 3d and Si 3p. A shell may have gaps between its marks, so its centre is a mean and needn't be a level. Weight in a distant band can pull a mark far out, and the centre too.", "Densities of states are of both spins, and are converged to about 5%, except beside narrow peaks and in dips. Those at the Fermi level are averaged over about 0.1 eV, so beside a steep edge they take in its tail.", "The rest of the states lies in shells that aren't named, such as most elements' outer s, or in no orbital, as between the atoms. Most metals' empty p shells aren't projected on, so their neighbours' counts and shares take in part of that weight.", "The d shell of Sc is wide enough to take in part of the neighbours' states, so its weight in the filled states and at the Fermi level can be too high.", "These states are calculated without spin–orbit coupling, which would split Ir 5d."], "values": {"filled_shells": {"Sc 3d": {"electrons_per_atom": 1.9, "centre_eV": -2.43, "lower_mark_eV": -7.0, "upper_mark_eV": -0.5}, "Ir 5d": {"electrons_per_atom": 8.1, "centre_eV": -3.39, "lower_mark_eV": -5.9, "upper_mark_eV": -1.1}, "Si 3p": {"electrons_per_atom": 3.0, "centre_eV": -4.05, "lower_mark_eV": -6.8, "upper_mark_eV": -1.0}}, "states_at_the_fermi_level_per_eV_per_atom": 0.36, "mean_states_per_eV_per_atom_in_ranges_from_the_fermi_level": {"−1.5 to 0 eV": 0.58, "−0.3 to 0 eV": 0.31, "0 to 0.3 eV": 0.45, "0 to 1.5 eV": 0.41}, "shares_at_the_fermi_level_percent": {"Ir 5d": 38, "Sc 3d": 30, "Si 3p": 21, "the rest": 11}, "states_at_the_fermi_level_per_eV_per_atom_of_its_element": {"Sc 3d": 0.4, "Ir 5d": 0.38, "Si 3p": 0.21}}, "structure": {"cell": {"a": 3.869, "b": 6.923, "c": 12.854}, "sites": [["Sc", "2a", 0, 0, 0], ["Sc", "4j", 0.5, 0, 0.3756], ["Ir", "8l", 0, 0.3005, 0.3292], ["Si", "4h", 0, 0.1802, 0.5], ["Si", "4i", 0, 0, 0.2219]], "relaxed_in": "r²SCAN", "starting_structure": "a calculated one from the Alexandria database"}, "ground_state": {"method": "r²SCAN", "program": "our DFT code", "energy_above_hull_meV_per_atom": 82, "magnetic_order": "none"}, "notes_on_the_results": {"notes": ["Within 1.5 eV of the Fermi level the density of states, per eV and atom and averaged over about 0.1 eV, is highest (0.92) at −0.75 eV. Within 1.5 eV of the Fermi level it is lowest (0.30) at −0.20 eV."]}, "run_times": {"this_property": ["Our DFT code, r²SCAN single point with density of states (11 atoms, 10×10×10 k-mesh, 18×18×18 k-mesh for the density of states): 59 s on 16 vCPUs (AMD EPYC)."]}}